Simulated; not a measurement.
{"formula": "Ta3Ni5Sb5", "space_group": "C2", "property": "electric field gradients and quadrupole couplings", "method": {"name": "r²SCAN", "program": "our DFT code", "known_error": "In our tests on 74 crystals, 83 quadrupole couplings of various elements lay typically 10% from the measured ones, and within 25% four times in five, though small ones can be far off."}, "notes": ["The gradients are for atoms at rest. Vzz is the tensor's principal value of largest size. A coupling is the size of eQVzz/h, for the isotope's tabulated quadrupole moment Q (Stone, IAEA, INDC(NDS)-0833, 2021). A site's number counts its element's sites in the structure's order.", "Spin–orbit coupling is left out, which can move the gradients at and beside Ta and Sb. In our tests it moved some heavy elements' by next to nothing, and Bi's in Bi₂Se₃ by over half."], "caution": "Some of these results are doubtful; see the notes after them.", "structure": {"cell": {"a": 13.029, "b": 5.945, "c": 9.246, "beta": 134.89}, "sites": [["Ta", "2a", 0, 0, 0], ["Ta", "4c", 0.1973, 0.993, 0.7983], ["Ni", "2b", 0, 0.2108, 0.5], ["Ni", "4c", 0.1092, 0.7587, 0.9156], ["Ni", "4c", 0.1968, 0.243, 0.2796], ["Sb", "2a", 0, 0.5012, 0], ["Sb", "4c", 0.1145, 0.9893, 0.407], ["Sb", "4c", 0.1781, 0.4927, 0.7752]], "relaxed_in": "r²SCAN", "starting_structure": "a calculated one from the Open Quantum Materials Database"}, "values": {"sites": {"Ta1": {"Vzz_1e21_V_per_m2": -7.55, "asymmetry": 0.15, "isotope": "181Ta", "quadrupole_coupling_size_MHz": 579, "highest_NQR_line_MHz": 124}, "Ta2": {"Vzz_1e21_V_per_m2": 4.66, "asymmetry": 0.38, "isotope": "181Ta", "quadrupole_coupling_size_MHz": 357, "highest_NQR_line_MHz": 75.4}, "Ni1": {"Vzz_1e21_V_per_m2": 5.04, "asymmetry": 0.76, "isotope": "61Ni", "quadrupole_coupling_size_MHz": 19.7, "highest_NQR_line_MHz": 10.8}, "Ni2": {"Vzz_1e21_V_per_m2": -3.32, "asymmetry": 0.26, "isotope": "61Ni", "quadrupole_coupling_size_MHz": 13.0, "highest_NQR_line_MHz": 6.56}, "Ni3": {"Vzz_1e21_V_per_m2": 4.17, "asymmetry": 0.34, "isotope": "61Ni", "quadrupole_coupling_size_MHz": 16.3, "highest_NQR_line_MHz": 8.32}, "Sb1": {"Vzz_1e21_V_per_m2": 3.95, "asymmetry": 0.33, "Vzz_axis": "at 63° to its shortest bond (to Ni)", "isotope": "121Sb", "quadrupole_coupling_size_MHz": 51.9, "highest_NQR_line_MHz": 15.2}, "Sb2": {"Vzz_1e21_V_per_m2": -10.8, "asymmetry": 0.88, "Vzz_axis": "at 31° to its shortest bond (to Ni)", "isotope": "121Sb", "quadrupole_coupling_size_MHz": 142, "highest_NQR_line_MHz": 38.4}, "Sb3": {"Vzz_1e21_V_per_m2": -9.7, "asymmetry": 0.9, "Vzz_axis": "at 52° to its shortest bond (to Ni)", "isotope": "121Sb", "quadrupole_coupling_size_MHz": 127, "highest_NQR_line_MHz": 34.2}}}, "ground_state": {"method": "r²SCAN", "program": "our DFT code", "energy_above_hull_meV_per_atom": 0, "magnetic_order": "none"}, "notes_on_the_results": {"notes": ["By Löwdin's projections, Sb1's p orbital along the axis of Vzz holds 1.24 electrons, and the two across it 1.24 each on average; Sb2's p orbital along the axis of Vzz holds 1.29 electrons, and the two across it 1.21 each on average; Sb3's p orbital along the axis of Vzz holds 1.28 electrons, and the two across it 1.20 each on average. These counts move charge from anions to cations, so they compare only between sites with like neighbours, and to about 0.03 electron. In our tests an imbalance of under 0.2 electron followed the gradient poorly.", "The gradient at Ni1, Ni2 and Ni3 is less sure than the known error says. In our repeats of gradients over 0.3 × 10²¹ V/m² that passed our other checks, our DFT code's and VASP's sizes differed by over a quarter at 17 of 48 sites of Ni and 12 of 44 of Ir, against 4% of all others.", "Where the asymmetry is near 1, Vzz's sign and axis say little.", "The remaining notes are on the crystal's structure and ground state.", "Without spin–orbit coupling, a narrow gap in r²SCAN of a compound of Sb, Te, Hg or Tl can be too wide as well as too narrow."]}, "run_times": {"this_property": ["Our DFT code, r²SCAN single point with electric field gradients (13 atoms, 160 k-points): 57 s on 4 vCPUs (AMD EPYC).", "Our DFT code, r²SCAN single point (13 atoms, 160 k-points): 83 s on 4 vCPUs (AMD EPYC).", "Together these used 9.3 vCPU-minutes."]}}